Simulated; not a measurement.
{"formula": "NaHg2", "space_group": "P6/mmm", "property": "optical response and colour of a metal", "method": {"name": "r²SCAN", "program": "dft", "known_error": "In our tests on 21 metals, its reflectance near 633 nm missed the measured one by 4 percentage points in the median, but by 19 to 28 in copper, TiN and AuAl₂, and in an earlier test by 38 in VN."}, "notes": ["The spectrum is that of independent particles, without local fields or spin–orbit coupling. The free electrons' damping isn't calculated, but taken as 0.1 eV. The transitions between bands are smeared by 0.1 eV, and their lifetimes, which would smooth peaks and dips, are left out.", "The lowest plasmon is taken as the first energy at which ε₁ rises through zero with an ε₂ under 2, or under 5 if that zero is sharp. The strongest peak of energy loss can lie far higher."], "structure": {"cell": {"a": 5.088, "c": 3.249}, "sites": [["Na", "1a", 0, 0, 0], ["Hg", "2d", "1/3", "2/3", 0.5]], "relaxed_in": "r²SCAN", "starting_structure": "a measured one from the Crystallography Open Database"}, "values": {"unscreened_plasma_energy_of_free_electrons_eV": 6.48, "least_unscreened_plasma_energy_over_polarisations_eV": 5.89, "polarisation_of_plasmon_and_onset": "along c", "lowest_plasmon_eV": 2.49, "interband_onset_eV": null, "width_of_clear_window_above_plasmon_eV": 0.32, "reflectance_percent": {"450 nm": 52, "550 nm": 64, "633 nm": 69, "650 nm": 70}, "permittivity_at_633_nm": {"ε1": -3.5, "ε2": 15}, "dip_in_reflectance": {"wavelength_nm": 490, "reflectance_percent": 42}, "interband_ε2": {"0.5 eV": 0.23, "0.75 eV": 0.18, "1 eV": 0.36, "1.25 eV": 0.87, "1.5 eV": 7.1, "2 eV": 14, "3 eV": 11, "5 eV": 1.6}, "plasmonic_quality_−ε1/ε2_at_633_nm": 0.24, "colour_CIELAB": {"L*": 83, "a*": 1, "b*": 11, "C*": 11}, "sunlight_absorbed_by_an_opaque_piece_percent": 32, "daylight_through_a_10_nm_film_percent": 45, "width_of_hyperbolic_range_eV": 0.31, "absorption_of_a_small_sphere_in_water_um2_per_um3": {"400 to 700 nm": 20, "700 to 1350 nm": 5.5}, "mean_interband_ε2_from_800_to_2500_nm": 1.3}, "ground_state": {"method": "r²SCAN", "program": "dft", "energy_above_hull_meV_per_atom": 0, "magnetic_order": "none"}, "notes_on_the_results": {"notes": ["A reflectance is a flat surface's at normal incidence, and the colour is that of its mirror reflection in daylight. They and ε are means over polarisations. The film is free-standing, and the sunlight is AM1.5G. The sphere is far smaller than the wavelength, and a value for a range is a mean over photon energy. The dip is the lowest clear local minimum from 390 to 750 nm, and its place is only rough.", "The crystal is so anisotropic that the film is calculated from the whole tensor of ε, and not from its mean. The film's value is the daylight that passes through flat grains which are much wider than the wavelength, averaged over all their orientations, for unpolarised light that falls face on. A single crystal 10 nm thick would pass 19 to 53%, depending on its orientation. A film whose grains are far smaller than its thickness would pass 33%, by Bruggeman's effective medium. We haven't tested either model of the grains against a measured film, and grains of a size between them can give a value outside both.", "The free electrons' plasma energy is 6.48 eV (5.9 across c and 7.5 along c). The plasmon is given for light polarised along c, where the crystal conducts best. With the transitions between bands, the lowest plasmon lies at 2.49 eV, where that polarisation's ε₁ rises through zero and ε₂, with the free electrons' part, is 0.44. By axis, the lowest plasmons are: 1.22 eV across c and 2.49 eV along c.", "Up to 8 eV, the mean ε₂ of the transitions between bands has local peaks of 23 at 1.7 eV and 20 at 2.6 eV. For light polarised along c, the ε₂ of the transitions between bands is already over 1 at 0.3 eV, the lowest energy that is looked at, so no onset is given. But it falls under 1 higher up. Counting only energies below 5 eV, it stays there longest from 0.33 eV, and that stretch ends at 2.81 eV. It stays under 1 from the plasmon up to 2.81 eV, which is a clear window of 0.32 eV.", "At 633 nm, by axis, ε is −1.2 + 22i across c and −8.0 + 0.82i along c. Depending on the polarisation, it reflects 56% across c and 94% along c, a contrast of 38 points.", "Between 0.5 and 5 eV, a small sphere of it in water absorbs with its most prominent peak at 4.91 eV, where its cross-section for each volume is 320 μm² per μm³ and ε is −3.3 + 1.4i. The sphere's plasmon needs ε₁ near −3.5 and a small ε₂.", "From 1.27 eV to 1.58 eV the crystal is hyperbolic: ε₁ is negative for one polarisation and positive for another, and in both larger in size than ε₂. The loss matters least at 1.40 eV, where ε is 13 + 4.1i across c and −23 + 2.2i along c. Its lower end is set by the positive ε₁, and just beyond it ε is 2.4 + 3.0i across c. Its upper end is set by the positive ε₁, and just beyond it ε is 23 + 25i across c."]}, "run_times": {"this_property": ["r²SCAN single point with independent-particle optics (3 atoms, 1,053 k-points, 21 empty bands): 3.7 min on 4 vCPUs (AMD EPYC)."]}}